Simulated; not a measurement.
{"formula": "Zr6MnBi2", "space_group": "P-62m", "property": "magnetocrystalline anisotropy and orbital moments", "method": {"name": "r²SCAN with spin–orbit coupling, in the projected form, by second variation, summed by tetrahedra", "program": "dft", "known_error": "On 20 ferromagnetic metals in our tests, given their measured structures and orders, it had the measured easy direction for 16 and the anisotropy constant within a factor of two for 10, but another order can reverse its sign. r²SCAN has no unique form for spins that can tilt. On 60 random magnets with small cells, in the DFT code but with smearing, older PAW data and coarser k-meshes, the spin–orbit part in its multicollinear form, which we trust less, differed from the projected form's by a median of 21%, and had the other sign for 6. In the projected form, second variation came within 10% of self-consistent runs for 56 of the 58 of those that had both."}, "notes": ["With so heavy an element, second variation can be a third off a self-consistent result.", "The anisotropy is for 0 K, and includes the dipolar energy. We haven't tested the orbital moments against measurements.", "An element's sites are numbered as they come in the structure.", "The remaining notes are on the crystal's structure and ground state.", "r²SCAN can give a metal moments that are too large, or that the real one lacks, and can choose the wrong order."], "values": {"anisotropy_constant_MJ_per_m3": 0.16, "anisotropy_energy_meV_per_magnetic_atom": 0.21, "easy_axis": "c", "hard_axis": "[210]", "direction_is_clear_of_the_k_point_error": true, "orbital_moments_μB": {"spins along c": {"Zr1": 0.0, "Zr2": -0.005, "Mn": 0.001}, "spins along b": {"Zr1": 0.002, "Zr2": -0.004, "Mn": -0.006}}}, "structure": {"cell": {"a": 7.86, "c": 3.814}, "sites": [["Zr", "3f", 0.3935, 0, 0], ["Zr", "3g", 0.7616, 0, 0.5], ["Mn", "1a", 0, 0, 0], ["Bi", "2d", "1/3", "2/3", 0.5]], "relaxed_in": "r²SCAN", "starting_structure": "a calculated one from the Materials Project"}, "ground_state": {"method": "r²SCAN", "program": "dft", "energy_above_hull_meV_per_atom": 0, "magnetic_order": "antiferromagnetic"}, "notes_on_the_results": {"notes": ["In the calculated order, spins are parallel out to 7.63 Å, and opposed in 2/3 of the Mn–Mn pairs at 7.86 Å and in 2/3 at 8.74 Å. The real crystal's pattern can be another.", "Spin–orbit coupling is added to the collinear state by second variation. In r²SCAN the spin moments within atomic spheres are Zr2 ±0.08, Mn ±3.03 μB.", "The easiest direction is c. Spins along b cost 0.208 meV per magnetic atom more, and along [210], the hardest, 0.377. The barrier between the first two is K = 0.163 MJ/m³, to within about 0.015 from the k-points and how they are summed. The order has less symmetry than the crystal, and this is for the domain whose spins are reversed by the shortest step along [110] and kept by that along b.", "In meV per magnetic atom, the energy along b less that along c is made of +0.221 from spin–orbit coupling in second variation with smearing, −0.029 from removing the smearing and +0.016 from the dipolar fields between the atoms (without a sample's shape). Half the change in each element's spin–orbit energy is Zr +0.177, Mn +0.072, Bi −0.038. That splits what two elements cause together equally between them, and would add up to the first part if second order were exact.", "Orbital moments are means over a site's atoms, projected on orthogonalised (Löwdin) atomic orbitals, in second variation, and positive where parallel to the atom's spin.", "The dipolar part is summed over the spin density of the run without spin–orbit coupling. It leaves out each atom's field on itself, taking an atom to be all the points that lie nearest to it. With touching spheres as the atoms, it would be +0.013 meV per magnetic atom, in place of +0.016.", "In its projected form, r²SCAN sees the spin density only along the direction that is being tested, so a tilt of the spins away from that direction has no exchange field.", "The finest k-mesh has 1,200 points. The directions' energies are summed on it by tetrahedra, which have no smearing but converge more slowly with the k-mesh. The density, the spin and orbital moments and the elements' shares have a Gaussian smearing of 0.1 eV. The PAW data and the cutoff, of 528 eV, are the defaults of the DFT code."]}, "run_times": {"this_property": ["r²SCAN single point (18 atoms, 150 k-points, spin-polarised): 58 s on 8 vCPUs (Intel Xeon).", "NumPy and SciPy, dipolar sum over the spin density: 9 s on 8 vCPUs (Intel Xeon).", "r²SCAN single point with force-theorem magnetic anisotropy, continued from the converged state (18 atoms, 150 k-points, 1,200-point k-mesh for the non-self-consistent bands, spin-polarised): 15 min on 8 vCPUs (Intel Xeon).", "Together these used 2.2 vCPU-hours."]}}